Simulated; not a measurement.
{"formula": "C12H10CrO6", "space_group": "P2_1", "property": "effective masses", "method": {"name": "r²SCAN+rVV10 without spin–orbit coupling or phonons, as the bare bands' conductivity masses, averaged over each edge's carriers at 300 K", "program": "The DFT code and BoltzTraP2 26.3.1"}, "notes": ["A carrier's mass is the harmonic mean over directions.", "The distance to the next band is the least at one k-point, among the states within 0.1 eV of the edge.", "A density-of-states mass gives the effective density of states at 300 K, and can lie under the conductivity mass where a band isn't parabolic.", "Values are capped at 50 mₑ. A heavier mass is only rough, and the interpolation's noise can make it far too light.", "Coordinates of k are in the reciprocal axes of the conventional cell.", "The remaining notes are on the crystal's structure and ground state.", "In a crystal of molecules, the gap in r²SCAN+rVV10 was typically 35 to 45% narrower than by G₀W₀ in our tests."], "caution": "Some of these results are doubtful; see the notes after them.", "values": {"electron_mass_mₑ": 16, "electron_masses_by_direction_mₑ": {"along b": 7.1, "at 7° from the normal to the bc plane": 29, "at 7° from c": "over 50"}, "electron_density_of_states_mass_mₑ": 13, "effective_density_of_conduction_states_at_300_K_per_cm3": 1.2e+21, "conduction_bottom_at": "zone-boundary point k = (0, 0, 0.5)", "distance_to_the_next_conduction_band_eV": 0.0, "hole_mass_mₑ": 30, "hole_masses_by_direction_mₑ": {"along a": 11, "normal to the ab plane": "over 50", "along b": "over 50"}, "hole_density_of_states_mass_mₑ": 20, "effective_density_of_valence_states_at_300_K_per_cm3": 2.3e+21, "valence_top_at": "near k = (0.5, 0, −0.3)", "distance_to_the_next_valence_band_eV": 0.0}, "structure": {"cell": {"a": 6.454, "b": 13.501, "c": 7.006, "beta": 104.11}, "sites": [["Cr", "2a", 0.2023, -0.0044, 0.0291], ["H", "2a", 0.0855, 0.8376, 0.5836], ["H", "2a", 0.0768, 0.7068, 0.5507], ["H", "2a", 0.1461, 0.7848, 0.3701], ["H", "2a", 0.2596, 0.1387, 0.7254], ["H", "2a", 0.351, 0.9637, 0.6588], ["H", "2a", 0.3352, 0.4332, 0.5278], ["H", "2a", 0.3369, 0.2119, 0.3621], ["H", "2a", 0.3602, 0.2072, 0.0577], ["H", "2a", 0.4631, 0.6976, 0.41], ["H", "2a", 0.5221, 0.8558, 0.9412], ["C", "2a", 0.0432, 0.5518, 0.113], ["C", "2a", 0.0746, 0.8738, 0.9867], ["C", "2a", 0.1059, 0.0131, 0.2507], ["C", "2a", 0.1582, 0.7749, 0.5274], ["C", "2a", 0.3452, 0.0917, 0.8436], ["C", "2a", 0.3565, 0.4026, 0.6774], ["C", "2a", 0.3965, 0.9937, 0.806], ["C", "2a", 0.4038, 0.1318, 0.0353], ["C", "2a", 0.4496, 0.4701, 0.8403], ["C", "2a", 0.4936, 0.9332, 0.9647], ["C", "2a", 0.494, 0.6994, 0.5698], ["C", "2a", 0.5082, 0.0717, 0.194], ["O", "2a", 0.0106, 0.2979, 0.0457], ["O", "2a", 0.0446, 0.0267, 0.3912], ["O", "2a", 0.193, 0.5916, 0.2049], ["O", "2a", 0.3033, 0.3181, 0.7043], ["O", "2a", 0.3782, 0.7726, 0.6344], ["O", "2a", 0.4336, 0.6015, 0.6182]], "relaxed_in": "r²SCAN+rVV10", "starting_structure": "a measured one from the Crystallography Open Database"}, "ground_state": {"method": "r²SCAN+rVV10", "program": "dft", "energy_above_hull_meV_per_atom": 366, "magnetic_order": "none"}, "notes_on_the_results": {"notes": ["Electrons, whose edge lies at the zone-boundary point k = (0, 0, 0.5): 7.09 mₑ along b, 28.8 at 7° from the normal to the bc plane and 130 at 7° from c, with a harmonic mean of 16.4. Their density-of-states mass, with all bands and valleys, is 13.0 mₑ. At the edge's own wavevector, the next band lies 0.08 eV higher. Among the states within 0.1 eV of the edge, that vertical distance falls to zero.", "Holes, whose edge lies at a point near k = (0.5, 0, −0.3): 10.9 mₑ along a, 190 normal to the ab plane and 400 along b, with a harmonic mean of 30.3. Their density-of-states mass, with all bands and valleys, is 20.1 mₑ. At the edge's own wavevector, the next band lies 0.01 eV lower. Among the states within 0.1 eV of the edge, that vertical distance falls to zero.", "HSE06 puts the valence top at zone-boundary point k = (0.5, 0, −0.5), so the holes' masses may differ from these.", "The interpolation failed our checks on a uniform k-mesh of 105 points, so these masses are from one of 252, with any finer points near the band edges.", "A check of the slopes at some points suggests that the interpolation makes the electrons about 8% too heavy.", "The remaining notes are on the crystal's structure and ground state.", "Its volume ends 9% smaller than in the measured structure from which it began. The calculation leaves out thermal and zero-point expansion."], "on_the_method": {"known_error": "We have no test on crystals of molecules or on bands as narrow as its electrons' and holes', whose masses depend strongly on the functional, and whose real carriers often hop as small polarons."}}, "run_times": {"this_property": ["r²SCAN+rVV10 single point with band energies, 11 runs (58 atoms, 18 k-points): from 7 s (bands at 2 k-points) to 4.2 min (bands at 320 k-points) on 16 vCPUs, summing to 18 min.", "BoltzTraP2, band interpolation and Boltzmann transport, 2 runs (58 atoms, 8 bands): 2 s (116 irreducible k-points) and 9 s (707 irreducible k-points) on 4 vCPUs.", "Together these used 4.9 vCPU-hours."]}}